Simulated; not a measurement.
{"formula": "Li2ScTiO4", "space_group": "Imm2", "property": "relaxed structure and formation energy", "method": {"name": "r²SCAN+U (U = 1.4 eV on Ti)", "program": "dft", "known_error": "On oxides and halides with a U in our tests, it missed measured formation enthalpies by 0.03 eV per atom and volumes by 1% on average. Its competing phases and elements may have used any of our builds. Put on one zero, their energies agreed within 0.13 meV per atom in nine of ten, but about one magnetic run in fifty ended in another state."}, "notes": ["A learned potential took the relaxation's first steps, and DFT finished it. No distortion of lower symmetry was looked for, except any that an order of spins or orbitals brings, so the crystal may be unstable against one.", "The hull is built from a list of measured and predicted phases of these elements, in the same method. Most of those were relaxed by a learned potential and then loosely by DFT, which in a few left the potential's cell as it was.", "The energies of the metals with a U, and of O₂, F₂ and Cl₂, each have a shift that is fitted to measured formation enthalpies.", "A label such as Li1 counts that element's sites, in the structure's order.", "The formation energy is relative to bcc Li, hcp Sc (ferromagnetic in r²SCAN, unlike the real metal; the moments lower that metal by about 40 meV per Sc atom), Ti's fitted energy and O₂'s fitted energy.", "Our list of phases has no other structure of this formula, so none was compared.", "Its gap is called direct or indirect in the zone of the magnetic cell, which is twice as large as the crystal's primitive cell and folds its bands.", "In our tests on six oxides and oxyhalides of Ti or V with one d electron, the gap in r²SCAN with a U was 0.1 to 0.7 eV too narrow in three, but about 0.8 too wide in the three whose measured gaps are only 0.1 to 0.2 eV.", "r²SCAN+U can choose the wrong magnetic order, or give one to a crystal that really has none.", "A U can give moments to a compound with one d electron that really has none, as it does the metal SrVO₃, and VO₂, whose ions really pair.", "With a U, an order of the d orbitals can distort a crystal far more than it really does."], "caution": "Some of these results are doubtful; see the notes after them.", "values": {"formation_energy_eV_per_atom": -3.085, "energy_above_hull_meV_per_atom": 6, "band_gap_eV": 0.99, "gap_is_direct": false, "least_direct_gap_eV": 1.02, "density_g_per_cm3": 3.67, "volume_Å3_per_atom": 9.66, "magnetic_order": "antiferromagnetic", "kind_of_order_is_decided_in_this_method": true, "net_moment_μB_per_formula_unit": 0.0, "dimensions_of_bonding": 3, "is_polar": true, "nearest_neighbours_Å": {"Ti–O": 2.03, "Li–O": 2.04, "Sc–O": 2.05}, "neighbours": {"Li1 and Li2": "6 O (5 at 2.04 to 2.19 and 1 at 2.60 to 2.71 Å) [LiO₆ octahedron, uneven bonds, angles 81 to 99°]", "Sc": "6 O at 2.05 to 2.22 Å [ScO₆ octahedron, angles 81 to 99°]", "Ti": "6 O at 2.03 to 2.11 Å [TiO₆ octahedron, angles 85 to 95°]", "O1": "2 Ti at 2.03 Å, 3 Li (2 at 2.11 and 1 at 2.60 Å) and 1 Sc at 2.22 Å", "O2": "3 Li (2 at 2.04 and 1 at 2.15 Å), 1 Sc at 2.10 Å and 2 Ti at 2.11 Å", "O3": "3 Li (2 at 2.05 and 1 at 2.19 Å), 1 Ti at 2.10 Å and 2 Sc at 2.11 Å", "O4": "2 Sc at 2.05 Å, 1 Ti at 2.09 Å and 3 Li (2 at 2.11 and 1 at 2.71 Å)"}, "shortest_distances_of_other_pairs_Å": {"Li–Li": 2.75, "Li–Ti": 2.93, "Li–Sc": 2.93, "Sc–Ti": 3.0}, "lowest_mixture_of_other_formulas": [{"formula": "LiScO2", "space_group": "I4_1/amd", "share_of_atoms": 0.5, "formation_energy_eV_per_atom": -3.321, "structure_is_from": "the Materials Project"}, {"formula": "LiTiO2", "space_group": "C2/c", "share_of_atoms": 0.5, "formation_energy_eV_per_atom": -2.861, "structure_is_from": "the Materials Project"}], "energy_above_that_mixture_meV_per_atom": 6}, "structure": {"cell": {"a": 4.041, "b": 4.214, "c": 9.077}, "sites": [["Li", "2a", 0, 0, 0], ["Li", "2b", 0, 0.5, 0.2949], ["Sc", "2a", 0, 0, 0.5315], ["Ti", "2b", 0, 0.5, 0.767], ["O", "2a", 0, 0, 0.2869], ["O", "2a", 0, 0, 0.7629], ["O", "2b", 0, 0.5, 0.5358], ["O", "2b", 0, 0.5, 0.9968]], "relaxed_in": "r²SCAN+U (U = 1.4 eV on Ti)", "before_relaxation": {"source": "a calculated one, made by putting other elements into a structure from the Materials Project or the Crystallography Open Database and relaxing it with the learned potential PET-OMat", "space_group": "I-4m2", "cell": {"a": 4.161, "c": 8.929}, "sites": [["Li", "2a", 0, 0, 0], ["Li", "2c", 0, 0.5, 0.25], ["Sc", "2b", 0, 0, 0.5], ["Ti", "2d", 0, 0.5, 0.75], ["O", "4e", 0, 0, 0.2574], ["O", "4f", 0, 0.5, 0.5175]]}}, "notes_on_the_results": {"notes": ["The crystal's relaxation began in space group I-4m2 with 8 atoms in the primitive cell, and didn't keep that symmetry.", "Through its 6 O, Li1 shares edges with 4 Li, 4 Sc and 4 Ti, and corners with 4 Li (Li–O–Li 162 to 178°) and 2 Sc. Through its 6 O, Li2 shares edges with 4 Li, 4 Sc and 4 Ti, and corners with 4 Li (Li–O–Li 164 to 176°) and 2 Ti. Through its 6 O, Sc shares edges with 8 Li and 4 Ti, and corners with 2 Li and 4 Sc (Sc–O–Sc 162 to 178°). Through its 6 O, Ti shares edges with 8 Li and 4 Sc, and corners with 2 Li and 4 Ti (Ti–O–Ti 170 to 178°).", "The pattern of the opposed spins is in doubt, since the order that was lowest in rougher runs seems to lack a change of structure by which the ground state gained.", "Against the structure on which the magnetic orders were first compared, the lowest one's relaxation strains the crystal by up to 2.4% and shifts atoms by up to 0.21 Å.", "Occupations of the d shells' natural orbitals, out of 1 for each spin, with U = 1.4 eV on Ti: Ti, majority 0.94, 0.24, 0.20, 0.12 × 2 and minority 0.22, 0.20, 0.11 × 2, 0.10.", "The electrons with a U may settle in several states, and this is the lowest that a search found in this cell. The orbitals with a U have less symmetry than the starting structure, and the atoms were free to follow."]}, "run_times": {"relaxation_and_ground_state": ["r²SCAN+U single point (8 atoms, 128 k-points, spin-polarised): 63 s on 4 vCPUs (Intel Xeon).", "r²SCAN+U search for the lowest filling of the orbitals, 4 runs (spin-polarised, light settings): from 33 s (16 atoms, 18 k-points) to 97 s (8 atoms, 32 k-points) on 4 vCPUs (Intel Xeon), summing to 4.2 min.", "r²SCAN+U single point, 31 runs: from 5 s (8 atoms, 144 k-points, light settings) to 47 s (32 atoms, 36 k-points, spin-polarised, light settings) on 4 vCPUs (Intel Xeon), summing to 11 min.", "r²SCAN+U single point, 8 runs (spin-polarised): from 9 s (16 atoms, 108 k-points, light settings) to 1.9 min (32 atoms, 128 k-points, light settings) on 16 vCPUs, summing to 5.0 min.", "r²SCAN+U relaxation, 10 runs (spin-polarised): from 7 s (8 atoms, 245 k-points, 2 steps) to 2.4 min (16 atoms, 140 k-points, 13 steps) on 16 vCPUs (Intel Xeon), summing to 7.0 min.", "r²SCAN+U single point with band energies, 2 runs (16 atoms, 256 k-points, spin-polarised): 22 s (bands at 14 k-points) and 76 s (bands at 425 k-points) on 16 vCPUs (Intel Xeon).", "Together these used 4.7 vCPU-hours."]}}